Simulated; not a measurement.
{"property": "binding energies and charge levels of a defect pair", "host": "wurtzite GaN", "formula": "GaN", "space_group": "P6_3mc", "defect": "Al on a site of Ga next to O on a site of N", "symbol": "Al_Ga–O_N", "method": "The defects' values and the gaps are calculated by DFT, and not measured. The main ones are the hybrid HSE06's, with r²SCAN's beside them where those were obtained. The program is the DFT code, a plane-wave PAW code, at 420 eV, with one mean-value k-point in each supercell. In every functional the cell is held at r²SCAN's lattice, and the host's sites and the distances between them are r²SCAN's. At each charge r²SCAN relaxed many starts in the small cell (sites, bonds made or broken, spins and random moves), and the best of those in the main cell. HSE06 then relaxed the best few at the charges that might be stable, with further starts where a carrier might settle on one atom. Charged cells have Kumagai and Oba's correction (Phys. Rev. B 89, 195205), by our own code, with the static permittivity. Band edges are the perfect crystal's in the same functional, a hybrid's from a coarse mesh plus r²SCAN's change to a fine one, and they aren't shifted to the measured gap. As a check of the size, r²SCAN's lowest structures were relaxed again in the large cell. There is no spin–orbit coupling, dispersion term or vibrational energy. Each run's spin is collinear and fixed. Open shells with no net spin were tried only on dangling bonds in a covalent crystal, or where some moments had turned over by themselves. Holes on separate anions were mostly tried only with parallel spins, so their net spin is undecided.", "known_error": "Against 60 measured levels of pairs, most of them in Si and none a deep one in an oxide, this method's HSE06 missed by 0.09 eV on average and by at most 0.42, so close levels or spins may be in the wrong order, and 14 of the 60 came out metastable or at or beyond a band's edge. Against 18 measured binding energies HSE06 missed by 0.21 eV on average and by at most 0.74, nearly always binding too strongly. Other functionals' values weren't checked against measurements. Levels in wide-gap oxides and nitrides are probably less sure, since they move with the share of exact exchange. The large cell moved about 95% of r²SCAN's levels and bindings by 0.09 eV or less, though it tends to move a layered host's further. Searching 61 defects again, with three times the random moves, found a lower state in HSE06 for 5 of them, by 0.2 to 0.5 eV, and at 7 of 183 stable charges.", "definitions": "The two parts are nearest neighbours of their kinds of site, and an interstitial lies beside its partner or on an atom beside it. A binding energy is the separate parts' energy less the pair's, so it's positive where they attract. At a fixed charge the parts share it in the cheapest way that their counted states allow, which may leave a hole (h⁺) or an electron (e⁻) to the crystal. At a given Fermi level each has its own stable charge, and electrons come and go at that level. A neutral defect is the lowest of its neutral state and its charged ones with their carriers given to the crystal, at the band's edge or self-trapped. Each charge has the lowest sites, shape and spin that were found for it, so a level may join states on unlike sites. Levels are thermodynamic. Stable charges, structures and unlabelled values are HSE06's. A level at or just beyond an edge is of a localised state, and may lie inside the real gap, above all where HSE06's is too narrow. Another functional's values are for the same charges, from its own valence band, and may lie outside its own gap. They're left out where no such state was obtained in it, or its lowest isn't counted. A state isn't counted if a carrier has over 30% of its weight spread on the far half of the atoms, so shallow, hydrogen-like levels are missing, and such a donor or acceptor shows as charged across the gap. Nor is one in which the host breaks down at an extreme charge, by joining its anions with more holes than the parts bring or by further atoms leaving their sites, though most that have a milder charge's shape do count, as do most pairs with v_O at +2. Such states weren't searched in full. A state's energy is its cell's less the perfect cell's, with its electrons exchanged at the valence band's top and no reservoir for its atoms. Its nearest atoms are in Å from its middle. An atom's moment is the spin in its share of the cell, which can be a neighbour's dangling bond's. A small v is a vacancy.", "notes_with_values_in_HSE06_unless_they_name_another_method": [], "band_gap_eV": {"HSE06": 3.2, "r2SCAN": 2.35}, "binding_energies": {"at_fixed_charge": [{"reaction": "Al_Ga(0) + O_N(+1) → Al_Ga–O_N(+1)", "binding_eV": {"HSE06": 0.07, "r2SCAN": 0.07, "r2SCAN_in_the_large_cell": 0.06}}], "by_fermi_level_in_HSE06": [{"fermi_level": "the valence band's top", "reaction": "Al_Ga(0) + O_N(+1) → Al_Ga–O_N(+1)", "binding_eV": {"HSE06": 0.07}}, {"fermi_level": "mid-gap", "reaction": "Al_Ga(0) + O_N(+1) → Al_Ga–O_N(+1)", "binding_eV": {"HSE06": 0.07}}, {"fermi_level": "the conduction band's bottom", "reaction": "Al_Ga(0) + O_N(+1) → Al_Ga–O_N(+1)", "binding_eV": {"HSE06": 0.07}}], "between_neutral_defects_in_HSE06": {"binding_eV": {"HSE06": 0.07}, "with_their_carriers_in_the_crystal": ["Al_Ga–O_N(+1)", "O_N(+1)"]}, "further_apart_in_r2SCAN": {"charge": 1, "about": "Some pairings beyond nearest neighbours, on the nearest pair's kinds of site, each relaxed once at its spin, with no search. A negative energy means that it's bound more strongly.", "pairings": [{"sites_apart_Å": 3.23, "energy_above_the_nearest_pair_eV": {"r2SCAN": 0.04}}, {"sites_apart_Å": 3.73, "energy_above_the_nearest_pair_eV": {"r2SCAN": 0.05}}, {"sites_apart_Å": 3.74, "energy_above_the_nearest_pair_eV": {"r2SCAN": 0.05}}, {"sites_apart_Å": 4.54, "energy_above_the_nearest_pair_eV": {"r2SCAN": 0.06}}]}}, "stable_charges_in_HSE06": [1], "charge_transition_levels": [], "parts_alone": {"Al_Ga": {"stable_charges_in_HSE06": [0], "charge_transition_levels": []}, "O_N": {"stable_charges_in_HSE06": [1], "charge_transition_levels": []}}, "states": [{"method": "HSE06", "charge": 1, "stable_for_fermi_levels_eV": [0.0, 3.2], "net_spin_μB": 0, "structure": "One O lies on a 4-fold site of N, with 1 Al at 1.90 Å and 3 Ga at 2.06 to 2.08 Å. One Al lies on a 4-fold site of Ga, with 3 N at 1.87 to 1.88 Å and 1 O at 1.90 Å. Those two atoms are 1.90 Å apart.", "energy_eV": {"HSE06": 3058.767}, "of_which_Kumagai_Oba_correction_eV": 0.124, "nearest_atoms": ["O -0.78 -0.45 -0.31", "Al 0.78 0.45 0.31", "N 2.29 -0.47 -0.32", "N 0.74 2.21 -0.32", "N 0.74 0.43 2.19", "Ga -2.50 0.48 0.33", "Ga -0.83 -2.41 0.33", "Ga -0.84 -0.48 -2.39"]}], "search": {"charges_tried": [-1, 0, 1, 2, 3], "r2SCAN_relaxations_in_the_small_cell": 211, "r2SCAN_relaxations_in_the_main_cell": 10, "HSE06_relaxations": 1}, "host_crystal": {"lattice": "relaxed in r²SCAN", "primitive_cell_Å": ["3.1830 0.0000 0.0000", "-1.5915 2.7566 0.0000", "0.0000 0.0000 5.1833"], "atoms_Å": ["Ga 0.0000 1.8377 0.0001", "Ga 1.5915 0.9189 2.5917", "N 0.0000 1.8377 1.9530", "N 1.5915 0.9189 4.5447"], "static_permittivity_in_r2SCAN_xx_yy_zz": [9.6, 9.6, 10.6], "supercells": {"small": {"atoms": 72, "nearest_image_Å": 9.9}, "main": {"atoms": 156, "nearest_image_Å": 12.6, "matrix": [[3, -1, 1], [-2, -3, 2], [1, -2, -2]], "k_point": [0.23, 0.27, 0.25]}, "large": {"atoms": 312, "nearest_image_Å": 16.4}}}, "run_times": ["search of many r²SCAN relaxations, four at a time, in the small cell, 8 runs (72 atoms): 489 to 1,120 s each on 16 vCPUs (AMD EPYC).", "r²SCAN relaxation, in the main cell, 16 runs: 49 to 205 s each on 8 vCPUs (AMD EPYC, Intel Xeon).", "HSE06 band edges, in the primitive cell (4 atoms): 11 s on 32 vCPUs (AMD EPYC).", "r²SCAN band edges, in the primitive cell, 2 runs (4 atoms): 6 to 9 s each on 32 vCPUs (AMD EPYC).", "HSE06 relaxation, in the main cell, 2 runs: 6 to 7 s each on one H100.", "r²SCAN relaxation, in the large cell: 58 s on 32 vCPUs (AMD EPYC).", "r²SCAN relaxation, in the large cell: 6 s on one H100."]}